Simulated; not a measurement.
{"formula": "Ti4Ge2CO", "space_group": "P-3m1", "property": "relaxed structure and formation energy", "method": {"name": "r²SCAN", "program": "dft", "known_error": "On alloys and other crystals with few anions or none in our tests, it missed measured formation enthalpies by 0.05 eV per atom and volumes by 1.5% on average. Its competing phases and elements may have used any of our builds. Put on one zero, their energies agreed within 0.13 meV per atom in nine of ten, but about one magnetic run in fifty ended in another state."}, "notes": ["A learned potential took the relaxation's first steps, and DFT finished it. No distortion of lower symmetry was looked for, except any that an order of spins or orbitals brings, so the crystal may be unstable against one.", "The hull is built from a list of measured and predicted phases of these elements, in the same method. Most of those were relaxed by a learned potential and then loosely by DFT, which in a few left the potential's cell as it was.", "In our tests the cohesive energies of 22 transition metals missed by 0.4 eV per atom on average, and a compound carries its elements' errors in proportion.", "The states at the Fermi level are averaged over about 0.1 eV.", "A label such as Ti1 counts that element's sites, in the structure's order.", "Our list of phases has no other structure of this formula, so none was compared."], "structure": {"cell": {"a": 3.02, "c": 13.139}, "sites": [["Ti", "2d", "1/3", "2/3", 0.0892], ["Ti", "2d", "1/3", "2/3", 0.4031], ["Ge", "2d", "1/3", "2/3", 0.7517], ["C", "1a", 0, 0, 0], ["O", "1b", 0, 0, 0.5]], "relaxed_in": "r²SCAN", "before_relaxation": {"source": "a calculated one from the Open Quantum Materials Database", "space_group": "P-3m1", "cell": {"a": 3.071, "c": 12.868}, "sites": [["Ti", "2d", "1/3", "2/3", 0.0903], ["Ti", "2d", "1/3", "2/3", 0.4092], ["Ge", "2d", "1/3", "2/3", 0.7481], ["C", "1a", 0, 0, 0], ["O", "1b", 0, 0, 0.5]]}}, "values": {"formation_energy_eV_per_atom": -1.204, "energy_above_hull_meV_per_atom": 135, "cohesive_energy_eV_per_atom": 5.82, "band_gap_eV": 0.0, "states_at_fermi_level_per_eV_per_atom": 0.48, "unenhanced_sommerfeld_coefficient_mJ_per_K2_per_mol_of_atoms": 1.13, "density_g_per_cm3": 5.84, "volume_Å3_per_atom": 12.97, "magnetic_order": "none", "dimensions_of_bonding": 3, "is_polar": false, "nearest_neighbours_Å": {"Ti–C": 2.1, "Ti–O": 2.16, "Ti–Ge": 2.68}, "neighbours": {"Ti1": "3 C at 2.10 Å, 3 Ge at 2.72 Å and 9 Ti (3 at 2.92 and 6 at 3.02 Å)", "Ti2": "3 O at 2.16 Å, 3 Ge at 2.68 Å and 9 Ti (6 at 3.02 and 3 at 3.09 Å)", "Ge": "6 Ti (3 at 2.68 and 3 at 2.72 Å) and 6 Ge at 3.02 Å [anticuboctahedron]", "C": "6 Ti at 2.10 Å [CTi₆ octahedron]", "O": "6 Ti at 2.16 Å [OTi₆ octahedron]"}, "lowest_mixture_of_other_formulas": [{"formula": "Ti5Ge3O", "space_group": "P6_3/mcm", "share_of_atoms": 0.493, "formation_energy_eV_per_atom": -1.256, "structure_is_by_analogy": true}, {"formula": "Ti5Ge2C3", "space_group": "R-3m", "share_of_atoms": 0.241, "formation_energy_eV_per_atom": -0.928, "structure_is_from": "our own calculations"}, {"formula": "Ti6C3O4", "space_group": "C2/m", "share_of_atoms": 0.228, "formation_energy_eV_per_atom": -2.172, "structure_is_from": "our own calculations"}, {"formula": "Ge", "share_of_atoms": 0.037}], "energy_above_that_mixture_meV_per_atom": 135}, "notes_on_the_results": {"notes": ["Through its 3 C, Ti1 shares edges with 3 Ti, and corners with 9 Ti (Ti–C–Ti 92 to 180°). Through its 3 O, Ti2 shares edges with 3 Ti, and corners with 9 Ti (Ti–O–Ti 89 to 180°). That count leaves out Ge.", "The formation energy is relative to ω-Ti (lower in r²SCAN than its usual form), diamond Ge, graphite and O₂ molecules.", "No lower state came from starting with parallel or opposed spins."]}, "run_times": {"relaxation_and_ground_state": ["The learned potential PET-MAD, first guess at the structure, which DFT may not use (8 atoms): 14 s on 4 vCPUs (AMD EPYC).", "r²SCAN single point, 9 runs (8 atoms): from 7 s (432 k-points, light settings) to 15 s (432 k-points, spin-polarised, light settings) on 4 vCPUs (AMD EPYC), summing to 91 s.", "r²SCAN single point, 3 runs (16 atoms, spin-polarised, light settings): from 11 s (225 k-points) to 19 s (288 k-points) on 16 vCPUs (AMD EPYC), summing to 47 s.", "r²SCAN relaxation, 2 runs (8 atoms): 6 s (432 k-points, 6 steps) and 13 s (972 k-points, 9 steps) on 16 vCPUs (AMD EPYC).", "r²SCAN single point with band energies (8 atoms, 441 k-points, bands at 259 k-points): 8 s on 16 vCPUs (AMD EPYC).", "Together these used 27 vCPU-minutes."]}}